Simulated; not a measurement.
{"formula": "Cs2ZnGe3Te8", "space_group": "P2_12_12_1", "property": "the band gap as a Kohn–Sham gap plus an explicit derivative discontinuity", "method": {"name": "the GLLB-SC potential, starting from the crystal as relaxed in r²SCAN+rVV10", "program": "GPAW 26.7.0", "run_in": "GLLB-SC", "in_general": "Kuisma and colleagues' potential (2010) models exact exchange, and jumps when an electron is added. It runs self-consistently on the ground state's structure, in any antiferromagnetic order, without spin–orbit coupling. Against measured gaps (Tran and Blaha's list, 2017), at measured cells, ours err by 0.35 eV without bias for 29 common s–p semiconductors. They average 0.8 eV too high for 19 wide-gap insulators, and 0.9 too low for four copper(I) compounds. GPAW gives the levels and the discontinuity, and our own scripts find the band edges. Any check in JDFTx uses pseudopotentials from an atomic solver of our own, since it can't read GPAW's files."}, "values": {"band_gap_in_GLLB-SC_in_eV": 1.16, "excess_of_the_least_direct_gap_over_the_band_gap_in_GLLB-SC_in_eV": 0}, "structure": {"cell": {"a": 8.167, "b": 13.139, "c": 18.851}, "sites": [["Cs", "4a", 0.2468, 0.1125, 0.4496], ["Cs", "4a", 0.2441, 0.8185, 0.3498], ["Zn", "4a", 0.0108, 0.0013, 0.1546], ["Ge", "4a", 0.0025, 0.5132, 0.8475], ["Ge", "4a", 0.2345, 0.5695, 0.5183], ["Ge", "4a", 0.2429, 0.5585, 0.1755], ["Te", "4a", 0.0082, 0.8827, 0.5462], ["Te", "4a", 0.0128, 0.8873, 0.7615], ["Te", "4a", 0.021, 0.1212, 0.2679], ["Te", "4a", 0.0307, 0.1238, 0.0428], ["Te", "4a", 0.238, 0.3732, 0.5445], ["Te", "4a", 0.2403, 0.3745, 0.3427], ["Te", "4a", 0.2454, 0.1335, 0.6527], ["Te", "4a", 0.2489, 0.3625, 0.1494]], "relaxed_in": "r²SCAN+rVV10", "starting_structure": "a measured one from the Crystallography Open Database"}, "notes_on_the_results": {"notes": ["Band gap in GLLB-SC, by GPAW, on the structure that r²SCAN+rVV10 gave: 1.16 eV, direct, at a point near k = (0, 0.28, 0). Here k is in the reciprocal axes of the conventional cell.", "The Kohn–Sham levels lie 0.79 eV apart, and the derivative discontinuity raises the empty ones by 0.37 eV.", "Band gap in r²SCAN+rVV10 itself, by our DFT code in the ground state: 0.72 eV, indirect, from Γ to a point near k = (0, 0.33, 0)."]}, "run_times": {"this_calculation": ["GPAW, GLLB-SC ground state and band-edge search (56 atoms, 12 k-points): 2.7 h on 32 vCPUs (Intel Xeon)."]}}